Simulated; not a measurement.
{"formula": "Sr2IrO4", "space_group": "I4/mmm", "property": "magnetic moments under pressure", "method": {"name": "r²SCAN, from cells of slightly less and more volume with the shape and atoms relaxed, at 0 K", "program": "dft", "known_error": "In our tests of r²SCAN on three strongly magnetic metals, the net moment's fall with pressure was within 12% of the measured one in two of them, but three times too small in YFe₂, and in 29 crystals whose d ln m/d ln V was 1 or more, another meta-GGA found no magnetic order in half, and typically differed by a factor of two in the rest."}, "notes": ["The values leave out spin–orbit coupling.", "The remaining notes are on the crystal's structure and ground state.", "A real form can lie above another if it is made at high pressure or temperature. DFT can also misrank two forms, as r²SCAN puts rutile above anatase, and hcp Co above bcc.", "Without a U, r²SCAN can turn an insulating oxide or halide with moments into a metal.", "The magnetic orders were compared without spin–orbit coupling, which is strong on Ir, and can change which is lowest.", "r²SCAN can give a metal moments that are too large, or that the real one lacks, and can choose the wrong order."], "caution": "Some of these results are doubtful; see the notes after them.", "values": {"log_moment_slope_with_log_volume": null, "hydrostatic_bulk_modulus_GPa": 147}, "measured": ["Measured on Sr2IrO4 (I41/acd): bulk modulus 162 GPa (20 K, synchrotron powder XRD in a diamond anvil cell with helium)."], "structure": {"cell": {"a": 3.911, "c": 12.667}, "sites": [["Sr", "4e", 0, 0, 0.3538], ["Ir", "2a", 0, 0, 0], ["O", "4c", 0, 0.5, 0], ["O", "4e", 0, 0, 0.1626]], "relaxed_in": "r²SCAN", "starting_structure": "a calculated one from the Materials Project"}, "ground_state": {"method": "r²SCAN", "program": "dft", "energy_above_hull_meV_per_atom": 26, "magnetic_order": "ferromagnetic", "kind_of_order_is_decided_in_this_method": false}, "notes_on_the_results": {"notes": ["With 2% less and more volume (steps of 0.02 in ln V), and the shape and atoms relaxed, in the same magnetic order, the pressure changes by +3.11 and −2.77 GPa, which is a bulk modulus of 147 GPa. Each 1% of volume changes a by 0.30% and c by 0.40%.", "The integral of the spin density's size, which is 0.14 μB per atom, changes by −1.92% when squeezed and by +7.14% when stretched. Those make no single slope, as where the spin state changes. The squeezed side alone gives a d ln m/d ln V of 0.96 and the stretched side 3.57, and neither counts as a result.", "The remaining notes are on the crystal's structure and ground state.", "Another structure of this formula, a measured one (COD 1521812) in space group I4_1/acd, lies 19 meV per atom below the crystal.", "The magnetic order is undecided, since the lowest states are too close to rank with confidence.", "Spin–orbit coupling takes the ground state's density of states at the Fermi level from 0.30 to 0.36 per eV per atom.", "Spin–orbit coupling takes the ground state's largest spin moment from 0.42 to 0.14 μB."]}, "run_times": {"this_property": ["r²SCAN relaxation in a fixed cell, 5 runs (7 atoms, 972 k-points, spin-polarised): from 36 s (3 steps) to 68 s (5 steps) on 16 vCPUs, summing to 4.5 min."]}}